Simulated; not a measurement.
{"formula": "KBa2Cr2F11", "space_group": "I4/mmm", "property": "relaxed structure and formation energy", "method": {"name": "r²SCAN+U (U = 1 eV on Cr)", "program": "dft", "known_error": "On oxides and halides with a U in our tests, it missed measured formation enthalpies by 0.03 eV per atom and volumes by 1% on average. Its competing phases and elements may have used any of our builds. Put on one zero, their energies agreed within 0.13 meV per atom in nine of ten, but about one magnetic run in fifty ended in another state."}, "notes": ["A learned potential took the relaxation's first steps, and DFT finished it. No distortion of lower symmetry was looked for, except any that an order of spins or orbitals brings, so the crystal may be unstable against one.", "The hull is built from a list of measured and predicted phases of these elements, in the same method. Most of those were relaxed by a learned potential and then loosely by DFT, which in a few left the potential's cell as it was.", "The energies of the metals with a U, and of O₂, F₂ and Cl₂, each have a shift that is fitted to measured formation enthalpies.", "In our tests on fluorides of Cr and Co, the method favoured the metal's higher valence by about 0.2 eV per metal atom, which bears on the energy above the hull.", "A label such as F1 counts that element's sites, in the structure's order.", "The formation energy is relative to bcc K, bcc Ba, Cr's fitted energy and F₂'s fitted energy.", "Our list of phases has no other structure of this formula, so none was compared.", "In our tests on five chlorides and bromides, the gap in r²SCAN with a U was up to 1.5 eV too narrow. We have tested no fluoride, whose gap may be several eV too narrow.", "r²SCAN+U can choose the wrong magnetic order, or give one to a crystal that really has none."], "values": {"formation_energy_eV_per_atom": -3.537, "energy_above_hull_meV_per_atom": 27, "band_gap_eV": 4.1, "gap_is_direct": false, "least_direct_gap_eV": 4.18, "density_g_per_cm3": 3.94, "volume_Å3_per_atom": 16.49, "magnetic_order": "antiferromagnetic", "kind_of_order_is_decided_in_this_method": true, "net_moment_μB_per_formula_unit": 0.0, "dimensions_of_bonding": 3, "is_polar": false, "nearest_neighbours_Å": {"Cr–F": 1.89, "Ba–F": 2.77, "K–F": 3.01}, "neighbours": {"K": "8 F at 3.01 Å [distorted KF₈ cube]", "Ba": "12 F (8 at 2.77 and 4 at 2.94 Å) [BaF₁₂ cuboctahedron]", "Cr": "6 F (1 at 1.89 and 5 at 1.91 Å) [CrF₆ octahedron, angles 87 to 93°]", "F1": "2 Cr at 1.89 Å (180° apart)", "F2": "1 Cr at 1.91 Å and 4 Ba at 2.94 Å", "F3": "1 Cr at 1.91 Å, 2 Ba at 2.77 Å and 1 K at 3.01 Å"}, "shortest_distances_of_other_pairs_Å": {"Ba–Cr": 3.52, "Cr–Cr": 3.77}, "lowest_mixture_of_other_formulas": [{"formula": "KBaCrF6", "space_group": "P3m1", "share_of_atoms": 0.562, "formation_energy_eV_per_atom": -3.524, "structure_is_from": "our own calculations"}, {"formula": "BaCrF5", "space_group": "P2_12_12_1", "share_of_atoms": 0.438, "formation_energy_eV_per_atom": -3.615, "structure_is_from": "the Materials Project"}], "energy_above_that_mixture_meV_per_atom": 27}, "structure": {"cell": {"a": 5.878, "c": 15.277}, "sites": [["K", "2a", 0, 0, 0], ["Ba", "4d", 0, 0.5, 0.25], ["Cr", "4e", 0, 0, 0.3766], ["F", "2b", 0, 0, 0.5], ["F", "4e", 0, 0, 0.2519], ["F", "16m", 0.2296, 0.2296, 0.3693]], "relaxed_in": "r²SCAN+U (U = 1 eV on Cr)", "before_relaxation": {"source": "a calculated one, made by putting other elements into a structure from the Materials Project or the Crystallography Open Database and relaxing it with the learned potential PET-OMat", "space_group": "I4/mmm", "cell": {"a": 6.034, "c": 15.466}, "sites": [["K", "2a", 0, 0, 0], ["Ba", "4d", 0, 0.5, 0.25], ["Cr", "4e", 0, 0, 0.3755], ["F", "2b", 0, 0, 0.5], ["F", "4e", 0, 0, 0.2503], ["F", "16m", 0.2279, 0.2279, 0.3678]]}}, "notes_on_the_results": {"notes": ["Through its 12 F, Ba shares faces with 4 Ba and 4 Cr, and corners with 4 Ba. Through its 6 F, Cr shares faces with 4 Ba, and a corner with 1 Cr (Cr–F–Cr 180°). That count leaves out K.", "Occupations of the d shells' natural orbitals, out of 1 for each spin, with U = 1 eV on Cr: Cr, majority 0.98, 0.97 × 2, 0.25, 0.24 and minority 0.20 × 2, 0.09 × 3.", "The band gap is indirect, from the zone-boundary point k = (0.5, 0.5, 0.5) to the zone-boundary point k = (0, 0, 1). The least direct gap lies at the zone-boundary point k = (0, 0, 1). Here k is in the reciprocal axes of the conventional cell."]}, "run_times": {"relaxation_and_ground_state": ["The learned potential PET-OMat, first guess at the structure, which DFT may not use (16 atoms): 8 s on 4 vCPUs (AMD EPYC).", "r²SCAN+U single point, 10 runs (spin-polarised): from 13 s (16 atoms, 32 k-points, light settings) to 49 s (16 atoms, 147 k-points) on 4 vCPUs (Intel Xeon), summing to 5.6 min.", "r²SCAN+U single point, 2 runs (32 atoms, 32 k-points, spin-polarised, light settings): 19 to 27 s each on 16 vCPUs (Intel Xeon).", "r²SCAN+U relaxation, 2 runs (16 atoms, 32 k-points, spin-polarised): 40 s (7 steps) and 49 s (4 steps) on 4 vCPUs (Intel Xeon).", "r²SCAN+U single point (16 atoms, 32 k-points, light settings): 58 s on 4 vCPUs (Intel Xeon).", "r²SCAN+U single point with band energies, 2 runs (16 atoms, 147 k-points, spin-polarised): 16 s (bands at 15 k-points) and 22 s (bands at 41 k-points) on 16 vCPUs (Intel Xeon).", "Together these used 55 vCPU-minutes."]}}